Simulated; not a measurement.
{"formula": "FeNiGe", "space_group": "P2_1/m", "property": "magnetic ground state among collinear orders", "method": {"name": "r²SCAN", "program": "dft", "known_error": "On metals of V to Ni other than oxides and halides in our tests, it told rightly whether a magnet has a net moment or is an antiferromagnet in 82 of 96, made strong magnets' net moments 14% too large on average, and gave moments to 13 of 22 that have no magnetic order. Its competing phases and elements may have used any of our builds. Put on one zero, their energies agreed within 0.13 meV per atom in nine of ten, but about one magnetic run in fifty ended in another state."}, "notes": ["The moments are spins alone, and a site's is that within a sphere whose radius is about 0.4 of its atom's shortest bond.", "Moments that are too large can reverse the polarisation's sign, as they do in iron.", "r²SCAN puts the magnetic metals Cr, Fe and Co too low in energy beside many of their compounds, so one that has been made can seem unstable, most of all where that element is among its competing phases.", "In our tests r²SCAN made most magnetic metals' net moments too large, a few by over half. A weak moment can be several times too large, and even a large one may not be real."], "caution": "Some of these results are doubtful; see the notes after them.", "structure": {"cell": {"a": 3.818, "b": 3.177, "c": 6.152, "beta": 99.67}, "sites": [["Fe", "2e", 0.2517, 0.25, 0.0071], ["Ni", "2e", 0.6666, 0.25, 0.661], ["Ge", "2e", 0.8295, 0.25, 0.3064]], "relaxed_in": "r²SCAN", "starting_structure": "a calculated one from the Alexandria database"}, "values": {"magnetic_order": "ferromagnetic", "kind_of_order_is_decided_in_this_method": true, "net_moment_μB_per_formula_unit": 2.71, "magnetisation_T": 0.86, "site_moments_μB": {"Fe": 2.69, "Ni": 0.2, "Ge": -0.04}, "spin_polarisation_at_fermi_level_percent": -28, "list_of_orders": [{"order": "parallel spins", "energy_meV_per_magnetic_atom": 0}, {"order": "spins opposed in none of the Fe–Fe pairs at 2.48 Å, all at 6.15 Å and all at 6.25 Å", "energy_meV_per_magnetic_atom": 11.0}, {"order": "spins opposed in 1/4 of the Fe–Fe pairs at 2.48 Å, half at 6.15 Å and 1/4 at 6.25 Å", "energy_meV_per_magnetic_atom": 135}, {"order": "spins opposed in half of the Fe–Fe pairs at 2.48 Å, all at 6.15 Å and all at 6.25 Å", "energy_meV_per_magnetic_atom": 175}, {"order": "spins opposed in all of the Fe–Fe pairs at 2.48 Å, none at 6.15 Å and all at 6.25 Å", "energy_meV_per_magnetic_atom": 525}]}, "ground_state": {"method": "r²SCAN", "program": "dft", "energy_above_hull_meV_per_atom": 65}, "notes_on_the_results": {"notes": ["By their coarse meshes of k-points, the list's energies can be several meV off.", "The polarisation is averaged over about 0.1 eV, and is negative since it favours the minority spin.", "Another structure of this formula, one from the Materials Project in space group P6_3/mmc, lies 13 meV per atom below the crystal.", "This is the lowest state found from 14 collinear starts. The list's distances and energies, per Fe, are from rougher runs with fewer k-points, on the structure relaxed from parallel spins. With the two compared states relaxed and with the full k-points, the best other state lies 13.0 meV per Fe higher. The list leaves out further states, from +184 up."]}}